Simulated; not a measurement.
{"formula": "NaCu2CoF6", "space_group": "P1", "property": "a calculation that gave no result", "of": {"calculation": "a sum over the Fermi surface"}, "method": {"name": "a sum over the Fermi surface, for the crystal as relaxed in r²SCAN+U (U = 2.3 eV on Co)", "program": "dft"}, "notes": ["The remaining notes are on the crystal's structure and ground state.", "r²SCAN+U can choose the wrong magnetic order, or give one to a crystal that really has none."], "caution": "The crystal's structure or ground state is in some doubt; see the notes after the results.", "structure": {"cell": {"a": 5.343, "b": 5.332, "c": 5.642, "alpha": 64.6, "beta": 62.66, "gamma": 61.61}, "sites": [["Na", "1a", 0, 0, 0], ["Cu", "1a", 0.2894, 0.2967, 0.1285], ["Cu", "1a", 0.8056, 0.7971, 0.6107], ["Co", "1a", 0.4896, 0.4942, 0.5284], ["F", "1a", 0.1067, 0.4096, 0.8372], ["F", "1a", 0.1914, 0.8713, 0.3595], ["F", "1a", 0.4348, 0.7095, 0.7874], ["F", "1a", 0.558, 0.2396, 0.311], ["F", "1a", 0.6723, 0.0989, 0.8077], ["F", "1a", 0.8884, 0.5696, 0.3418]], "relaxed_in": "r²SCAN+U (U = 2.3 eV on Co)", "starting_structure": "a calculated one from the Alexandria database"}, "ground_state": {"method": "r²SCAN+U", "program": "dft", "energy_above_hull_meV_per_atom": 85, "magnetic_order": "ferromagnetic", "kind_of_order_is_decided_in_this_method": false}, "notes_on_the_results": {"notes": ["The sums over the Fermi surface didn't settle. Its pockets are too small for the densest k-meshes that were used.", "The remaining notes are on the crystal's structure and ground state.", "The magnetic order is undecided, since the lowest states are too close to rank with confidence.", "The crystal comes out as a metal with its U, which suits insulators: a U favours moments, and an order of charges or orbitals that would open a gap can be missed."]}, "run_times": {"this_calculation": ["r²SCAN+U single point with band energies, 26 runs (10 atoms, 900 k-points, spin-polarised): from 48 s (bands at 961 k-points) to 5.1 min (bands at 943 k-points) on 16 vCPUs, summing to 52 min.", "BoltzTraP2, band interpolation and Boltzmann transport, 3 runs (10 atoms, 2 bands): from 3 s (325 irreducible k-points) to 20 s (2,313 irreducible k-points) on 4 vCPUs (AMD EPYC), summing to 27 s.", "BoltzTraP2, band interpolation and Boltzmann transport, 2 runs (10 atoms, 2 bands): 79 s (6,602 irreducible k-points) and 8.8 min (13,455 irreducible k-points) on 32 vCPUs (Intel Xeon).", "Together these used 19 vCPU-hours."]}}